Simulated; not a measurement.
{"material": "ScNiGa₂ on Si(111)", "family": "metallic compounds on silicon and germanium", "design": {"semiconductor": "Si", "face": "(111)", "contact": "ScNiGa2"}, "name": "ScNiGa₂ on Si(111)", "semiconductor": "Si", "semiconductor_face": "(111)", "contact": "ScNiGa2", "contact_structure": "relaxed from COD 1522446", "contact_space_group": "Cmcm", "spin": "none, so any magnetic order is left out", "terminating_element": null, "segregated_element": null, "method": "Periodic cells of alternating semiconductor and contact, each with two interfaces and its own orientation of the contact, which takes the strain. The learned potential PET-MAD chose each cell's endings and arrangement. Our DFT code then relaxed all but the semiconductor's middle in r²SCAN (PAW, 480 eV). A barrier joins r²SCAN's Fermi level to the bulk's HSE06 band edges through the electrostatic potential in that middle, with spin–orbit coupling in the valence edge. It and the interface energy are means of the cell's two interfaces. The interface energy is against the bulk semiconductor and the strained contact, whose strain energy is the learned potential's, at the chemical potentials given, which are in the middle of any range that is left free, and against the pure element for any added atoms. That with no reservoir has each cell at the potentials that favour it least, of those that the two crystals allow. A relaxation has settled once its forces are under 0.12 eV/Å and the next step promises under 0.03 eV, or once they are under 0.35 eV/Å and two steps have gained under 0.03 eV.", "check_against_measurements": {"summary": "This method failed its comparison with measurements on such contacts. Against published barriers of 12 compound contacts on Si and Ge, half of them sputtered nitrides and most with one reading, it was 0.30 eV off (root mean square). The difference between two contacts was 0.36 eV off, which is worse than the 0.26 eV of predicting none, and had the right sign in only 7 of 18 pairs that differ by 0.2 eV or more. Three of the nitrides, including the worst miss, had an amorphous layer at the interface, which the calculation lacks, but it fails without them too. SiGe and interface energies are unchecked. So these values are this method's, and aren't known to be a real contact's.", "properties": {}}, "notes": ["every interface is clean and at 0 K; the search lets the outer 3 to 4 Å of each crystal mix, which for a reactive metal can take up most or all of the contact, as that may be only 11 Å thick", "the search is short and can miss the lowest arrangement, and the barriers have no image lowering or band bending", "the k-mesh is shifted to leave out the zone's centre, so states at a band's very edge aren't sampled; a negative barrier means that the Fermi level lies in the band, and its size is rough", "VASP supplied the band edges' small steps from the k-mesh to the true extrema, and the spin–orbit shift"], "caution": "Some of these results are doubtful; see the notes after them.", "electron_barrier_eV": 0.33, "hole_barrier_eV": 0.79, "hse06_band_gap_eV": 1.12, "interface_energy_J_per_m2": 0.67, "interface_energy_with_no_reservoir_J_per_m2": 1.52, "values_are": "means over the cells", "cells_without_a_result": 0, "barrier_standard_error_eV": 0.1, "barrier_standard_error_is": "from the 0.14 eV by which such a contact's cells usually scatter", "chemical_potentials_against_the_elements_eV": {"Si": 0.0, "Sc": -0.93, "Ni": -0.93, "Ga": -0.46}, "cells": [{"contact_face": "(010)", "contact_strains_percent": [3.9, -4.2], "area_angstrom2": 51.3, "formula": "Ga24Ni14Sc16Si63", "electron_barrier_eV": 0.31, "hole_barrier_eV": 0.81, "interface_energy_J_per_m2": 0.47, "k_mesh": [4, 4, 1], "largest_force_eV_per_angstrom": 0.085, "relaxation_settled": true, "thickest_mixed_layer_angstrom": 0.7, "contact_atoms": 54, "contact_atoms_over_3.6_angstrom_from_the_semiconductors": 37, "structure_from_the_learned_potential": {"lattice_angstrom": [[7.693, 0.0, 0.0], [-3.846, 6.662, 0.0], [-4.144, 3.338, 40.195]], "species": ["Ni", "Ni", "Ga", "Ga", "Ga", "Ga", "Sc", "Sc", "Sc", "Sc", "Si", "Si", "Si", "Si", "Si", "Si", "Si", "Si", "Si", "Si", "Si", "Si", "Si", "Si", "Si", "Si", "Si", "Si", "Si", "Si", "Si", "Si", "Si", "Si", "Si", "Si", "Si", "Si", "Si", "Si", "Si", "Si", "Si", "Si", "Si", "Si", "Si", "Si", "Si", "Si", "Si", "Si", "Si", "Si", "Si", "Si", "Si", "Si", "Si", "Si", "Si", "Si", "Si", "Si", "Si", "Si", "Si", "Si", "Si", "Ni", "Ni", "Si", "Si", "Si", "Si", "Sc", "Sc", "Sc", "Sc", "Ga", "Ga", "Ga", "Ga", "Ni", "Ni", "Ni", "Ni", "Ga", "Ga", "Ga", "Ga", "Sc", "Sc", "Sc", "Sc", "Ga", "Ga", "Ga", "Ga", "Ni", "Ni", "Ni", "Ni", "Ga", "Ga", "Ga", "Ga", "Sc", "Sc", "Sc", "Sc", "Ga", "Ga", "Ga", "Ga", "Ni", "Ni"], "cartesian_positions_angstrom": [[5.723, 1.067, -13.162], [3.783, 4.43, -13.162], [-1.79, 3.411, -12.57], [1.676, 5.413, -12.532], [3.654, 2.114, -12.52], [0.123, 0.074, -12.438], [-1.04, 6.157, -11.788], [0.961, 2.688, -11.786], [3.804, 4.451, -10.335], [5.754, 1.074, -10.337], [-1.075, 3.825, -10.272], [3.064, 1.769, -10.145], [1.068, 5.057, -10.152], [3.85, 6.663, -8.443], [1.956, 3.306, -8.395], [3.85, 0.032, -8.393], [5.772, 3.332, -8.143], [1.896, 1.088, -7.488], [0.045, 4.462, -7.452], [5.795, 1.053, -7.456], [3.808, 4.49, -7.456], [1.923, 1.11, -5.104], [0.0, 4.442, -5.104], [5.77, 1.11, -5.104], [3.846, 4.442, -5.104], [3.846, 2.221, -4.318], [1.923, 5.552, -4.318], [0.0, 2.221, -4.318], [-1.923, 5.552, -4.318], [3.846, 2.221, -1.963], [1.923, 5.552, -1.963], [0.0, 2.221, -1.963], [-1.923, 5.552, -1.963], [-1.923, 3.331, -1.178], [-3.846, 6.662, -1.178], [1.923, 3.331, -1.178], [0.0, 6.662, -1.178], [-1.923, 3.331, 1.178], [-3.846, 6.662, 1.178], [1.923, 3.331, 1.178], [0.0, 6.662, 1.178], [0.0, 4.442, 1.963], [1.923, 1.11, 1.963], [3.846, 4.442, 1.963], [5.77, 1.11, 1.963], [0.0, 4.442, 4.318], [1.923, 1.11, 4.318], [3.846, 4.442, 4.318], [5.77, 1.11, 4.318], [1.923, 5.552, 5.104], [3.846, 2.221, 5.104], [-1.923, 5.552, 5.104], [0.0, 2.221, 5.104], [1.944, 5.532, 7.459], [3.867, 2.2, 7.459], [-0.013, 2.232, 7.468], [-1.937, 5.564, 7.468], [1.943, 3.302, 8.215], [0.02, 6.633, 8.215], [-0.015, 0.019, 8.264], [-1.937, 3.351, 8.264], [-0.083, 6.65, 10.578], [1.84, 3.318, 10.578], [7.582, 0.011, 10.632], [5.659, 3.342, 10.632], [1.851, 1.098, 11.348], [-0.072, 4.43, 11.348], [3.729, 4.439, 11.448], [5.653, 1.108, 11.448], [2.584, 2.78, 12.927], [0.661, 6.111, 12.927], [2.443, 0.492, 13.656], [0.52, 3.823, 13.656], [4.584, 1.699, 13.677], [2.661, 5.03, 13.677], [-2.281, 4.4, 13.944], [-0.358, 1.069, 13.944], [2.53, 2.75, 15.551], [0.607, 6.081, 15.551], [3.322, 5.419, 16.116], [5.245, 2.088, 16.116], [1.752, 0.079, 16.117], [-0.171, 3.41, 16.117], [-0.345, 1.084, 16.722], [-2.268, 4.415, 16.722], [1.575, 4.414, 17.543], [3.498, 1.083, 17.543], [5.616, 0.086, 18.218], [3.693, 3.417, 18.218], [-0.542, 5.41, 18.22], [1.38, 2.078, 18.22], [-1.31, 2.747, 18.838], [-3.233, 6.078, 18.838], [3.496, 1.085, 20.23], [1.573, 4.416, 20.23], [-1.128, 5.079, 20.86], [0.793, 1.747, 20.857], [4.272, 3.755, 20.861], [6.195, 0.424, 20.861], [-3.237, 6.081, 21.55], [-1.314, 2.751, 21.55], [0.611, 6.083, 22.273], [2.53, 2.75, 22.266], [4.64, 1.75, 22.959], [2.72, 5.076, 22.959], [2.347, 0.422, 22.956], [0.423, 3.754, 22.956], [-2.272, 4.417, 23.589], [-0.354, 1.083, 23.589], [2.521, 2.747, 24.96], [0.608, 6.084, 24.971], [1.751, 0.085, 25.614], [-0.171, 3.413, 25.614], [3.317, 5.407, 25.62], [5.222, 2.109, 25.619], [-0.356, 1.088, 26.289], [-2.264, 4.427, 26.306]]}, "structure_relaxed_in_r2scan": {"lattice_angstrom": [[7.693, 0.0, 0.0], [-3.846, 6.662, 0.0], [-4.162, 3.341, 40.275]], "species": ["Ni", "Ni", "Ga", "Ga", "Ga", "Ga", "Sc", "Sc", "Sc", "Sc", "Si", "Si", "Si", "Si", "Si", "Si", "Si", "Si", "Si", "Si", "Si", "Si", "Si", "Si", "Si", "Si", "Si", "Si", "Si", "Si", "Si", "Si", "Si", "Si", "Si", "Si", "Si", "Si", "Si", "Si", "Si", "Si", "Si", "Si", "Si", "Si", "Si", "Si", "Si", "Si", "Si", "Si", "Si", "Si", "Si", "Si", "Si", "Si", "Si", "Si", "Si", "Si", "Si", "Si", "Si", "Si", "Si", "Si", "Si", "Ni", "Ni", "Si", "Si", "Si", "Si", "Sc", "Sc", "Sc", "Sc", "Ga", "Ga", "Ga", "Ga", "Ni", "Ni", "Ni", "Ni", "Ga", "Ga", "Ga", "Ga", "Sc", "Sc", "Sc", "Sc", "Ga", "Ga", "Ga", "Ga", "Ni", "Ni", "Ni", "Ni", "Ga", "Ga", "Ga", "Ga", "Sc", "Sc", "Sc", "Sc", "Ga", "Ga", "Ga", "Ga", "Ni", "Ni"], "cartesian_positions_angstrom": [[5.757, 1.069, -13.222], [3.807, 4.43, -13.224], [-1.752, 3.395, -12.618], [1.68, 5.426, -12.559], [3.655, 2.118, -12.584], [0.156, 0.062, -12.511], [-1.038, 6.152, -11.806], [0.981, 2.672, -11.784], [3.83, 4.448, -10.371], [5.773, 1.077, -10.383], [-1.063, 3.834, -10.302], [3.114, 1.777, -10.194], [1.088, 5.057, -10.165], [3.866, 6.676, -8.453], [1.968, 3.322, -8.405], [3.875, 0.022, -8.404], [5.791, 3.34, -8.177], [1.898, 1.088, -7.487], [0.048, 4.458, -7.425], [5.82, 1.062, -7.46], [3.83, 4.509, -7.462], [1.923, 1.11, -5.104], [0.0, 4.442, -5.104], [5.77, 1.11, -5.104], [3.846, 4.442, -5.104], [3.846, 2.221, -4.318], [1.923, 5.552, -4.318], [0.0, 2.221, -4.318], [-1.923, 5.552, -4.318], [3.846, 2.221, -1.963], [1.923, 5.552, -1.963], [0.0, 2.221, -1.963], [-1.923, 5.552, -1.963], [-1.923, 3.331, -1.178], [-3.846, 6.662, -1.178], [1.923, 3.331, -1.178], [0.0, 6.662, -1.178], [-1.923, 3.331, 1.178], [-3.846, 6.662, 1.178], [1.923, 3.331, 1.178], [0.0, 6.662, 1.178], [0.0, 4.442, 1.963], [1.923, 1.11, 1.963], [3.846, 4.442, 1.963], [5.77, 1.11, 1.963], [0.0, 4.442, 4.318], [1.923, 1.11, 4.318], [3.846, 4.442, 4.318], [5.77, 1.11, 4.318], [1.923, 5.552, 5.104], [3.846, 2.221, 5.104], [-1.923, 5.552, 5.104], [0.0, 2.221, 5.104], [1.943, 5.532, 7.455], [3.867, 2.201, 7.454], [-0.02, 2.245, 7.464], [-1.942, 5.574, 7.464], [1.941, 3.302, 8.219], [0.017, 6.635, 8.218], [-0.023, 0.036, 8.259], [-1.947, 3.366, 8.26], [-0.088, 6.655, 10.566], [1.834, 3.324, 10.567], [7.561, 0.042, 10.627], [5.638, 3.372, 10.627], [1.849, 1.093, 11.348], [-0.076, 4.425, 11.347], [3.698, 4.484, 11.447], [5.621, 1.153, 11.448], [2.559, 2.728, 12.928], [0.634, 6.058, 12.928], [2.441, 0.455, 13.652], [0.518, 3.786, 13.651], [4.586, 1.684, 13.671], [2.663, 5.016, 13.671], [-2.264, 4.39, 13.944], [-0.343, 1.059, 13.944], [2.54, 2.752, 15.543], [0.615, 6.083, 15.542], [3.323, 5.42, 16.107], [5.246, 2.09, 16.106], [1.765, 0.076, 16.11], [-0.16, 3.409, 16.109], [-0.338, 1.084, 16.741], [-2.262, 4.414, 16.74], [1.58, 4.419, 17.52], [3.505, 1.084, 17.522], [5.631, 0.079, 18.226], [3.706, 3.409, 18.228], [-0.546, 5.42, 18.233], [1.376, 2.089, 18.229], [-1.307, 2.748, 18.874], [-3.227, 6.075, 18.869], [3.5, 1.085, 20.227], [1.578, 4.411, 20.225], [-1.114, 5.067, 20.872], [0.807, 1.733, 20.863], [4.267, 3.764, 20.869], [6.193, 0.432, 20.87], [-3.231, 6.08, 21.573], [-1.312, 2.748, 21.578], [0.621, 6.082, 22.278], [2.533, 2.745, 22.275], [4.655, 1.737, 22.978], [2.738, 5.063, 22.97], [2.343, 0.427, 22.97], [0.417, 3.766, 22.968], [-2.27, 4.415, 23.626], [-0.347, 1.084, 23.616], [2.532, 2.751, 24.974], [0.611, 6.084, 24.987], [1.763, 0.073, 25.653], [-0.152, 3.399, 25.661], [3.312, 5.433, 25.656], [5.223, 2.108, 25.652], [-0.347, 1.089, 26.334], [-2.267, 4.421, 26.34]]}}, {"contact_face": "(111)", "contact_strains_percent": [2.2, -1.5], "area_angstrom2": 76.9, "formula": "Ga35Ni16Sc21Si98", "electron_barrier_eV": 0.36, "hole_barrier_eV": 0.76, "interface_energy_J_per_m2": 0.86, "rough_electron_barriers_at_the_semiconductors_upper_and_lower_faces_from_the_field_in_its_middle_eV": [0.45, 0.26], "k_mesh": [4, 4, 1], "largest_force_eV_per_angstrom": 0.058, "relaxation_settled": true, "thickest_mixed_layer_angstrom": 1.6, "contact_atoms": 72, "contact_atoms_over_3.6_angstrom_from_the_semiconductors": 46, "structure_from_the_learned_potential": {"lattice_angstrom": [[-7.693, 0.0, 0.0], [1.923, -9.993, 0.0], [3.618, -4.711, 40.552]], "species": ["Sc", "Sc", "Ga", "Ga", "Ni", "Ni", "Ni", "Ni", "Ga", "Ga", "Sc", "Sc", "Ga", "Ga", "Ga", "Ga", "Sc", "Sc", "Si", "Sc", "Si", "Si", "Si", "Si", "Si", "Si", "Si", "Si", "Si", "Si", "Si", "Si", "Si", "Si", "Si", "Si", "Si", "Si", "Si", "Si", "Si", "Si", "Si", "Si", "Si", "Si", "Si", "Si", "Si", "Si", "Si", "Si", "Si", "Si", "Si", "Si", "Si", "Si", "Si", "Si", "Si", "Si", "Si", "Si", "Si", "Si", "Si", "Si", "Si", "Si", "Si", "Si", "Si", "Si", "Si", "Si", "Si", "Si", "Si", "Si", "Si", "Si", "Si", "Si", "Si", "Si", "Si", "Si", "Si", "Si", "Si", "Si", "Si", "Si", "Si", "Si", "Si", "Si", "Si", "Si", "Si", "Si", "Si", "Si", "Si", "Si", "Si", "Si", "Si", "Si", "Si", "Si", "Si", "Si", "Si", "Si", "Sc", "Sc", "Ga", "Ga", "Ga", "Ga", "Sc", "Sc", "Ga", "Si", "Ni", "Ni", "Ni", "Ni", "Ga", "Ga", "Sc", "Sc", "Ga", "Ga", "Ga", "Ga", "Sc", "Sc", "Ga", "Ga", "Ni", "Ni", "Ni", "Ni", "Ga", "Ga", "Sc", "Sc", "Ga", "Ga", "Ga", "Ga", "Sc", "Sc", "Ga", "Ga", "Ni", "Ni", "Ni", "Ni", "Ga", "Ga", "Sc", "Sc", "Ga", "Ga", "Ga", "Ga"], "cartesian_positions_angstrom": [[-1.771, -1.459, -16.756], [-0.818, -6.512, -16.621], [-6.753, -2.25, -16.307], [-5.781, -7.308, -16.268], [-0.72, -3.925, -15.838], [0.077, -8.92, -15.677], [-4.596, -3.297, -15.69], [-3.711, -8.281, -15.37], [-6.324, -4.917, -15.079], [-5.413, -9.952, -15.012], [-4.575, -0.863, -14.692], [-3.589, -5.757, -14.654], [-2.472, -2.997, -14.486], [-1.675, -8.026, -14.18], [-1.855, -0.507, -13.834], [-0.927, -5.115, -13.764], [0.99, -7.386, -13.684], [0.405, -2.436, -13.45], [-4.804, -3.55, -13.476], [-3.962, -8.869, -12.703], [-1.762, -7.809, -11.567], [-5.681, -1.207, -11.472], [-0.116, -4.503, -11.469], [-3.877, -4.412, -11.471], [-1.814, -1.042, -11.448], [-5.726, -7.752, -11.197], [-3.718, -6.642, -10.661], [-1.957, -3.29, -10.656], [-3.789, -0.026, -10.634], [-5.843, -3.402, -10.615], [0.019, -6.663, -10.542], [-7.59, -0.023, -10.515], [-3.789, -6.651, -8.277], [-1.948, -3.307, -8.28], [-3.843, -0.005, -8.265], [-5.817, -3.339, -8.246], [0.0, -6.664, -8.197], [-7.652, -0.006, -8.186], [-5.741, -5.563, -7.478], [-3.876, -2.224, -7.476], [0.008, -8.898, -7.463], [-3.814, -8.864, -7.46], [-1.911, -5.52, -7.456], [-0.024, -2.227, -7.447], [0.0, -2.221, -5.104], [0.0, -8.883, -5.104], [-3.846, -2.221, -5.104], [-3.846, -8.883, -5.104], [-5.77, -5.552, -5.104], [-1.923, -5.552, -5.104], [-5.77, -1.11, -4.318], [-5.77, -7.773, -4.318], [-1.923, -1.11, -4.318], [-1.923, -7.773, -4.318], [-3.846, -4.442, -4.318], [0.0, -4.442, -4.318], [-5.77, -1.11, -1.963], [-5.77, -7.773, -1.963], [-1.923, -1.11, -1.963], [-1.923, -7.773, -1.963], [-3.846, -4.442, -1.963], [0.0, -4.442, -1.963], [-3.846, 0.0, -1.178], [-3.846, -6.662, -1.178], [0.0, 0.0, -1.178], [0.0, -6.662, -1.178], [-1.923, -3.331, -1.178], [-5.77, -3.331, -1.178], [-3.846, 0.0, 1.178], [-3.846, -6.662, 1.178], [0.0, 0.0, 1.178], [0.0, -6.662, 1.178], [-1.923, -3.331, 1.178], [-5.77, -3.331, 1.178], [0.0, -8.883, 1.963], [-1.923, -5.552, 1.963], [-3.846, -8.883, 1.963], [-5.77, -5.552, 1.963], [0.0, -2.221, 1.963], [-3.846, -2.221, 1.963], [0.0, -8.883, 4.318], [-1.923, -5.552, 4.318], [-3.846, -8.883, 4.318], [-5.77, -5.552, 4.318], [0.0, -2.221, 4.318], [-3.846, -2.221, 4.318], [-5.77, -7.773, 5.104], [0.0, -4.442, 5.104], [-1.923, -7.773, 5.104], [-3.846, -4.442, 5.104], [-5.77, -1.11, 5.104], [-1.923, -1.11, 5.104], [-5.785, -7.798, 7.452], [-3.856, -4.463, 7.454], [-0.007, -4.412, 7.46], [-1.938, -1.115, 7.471], [-1.946, -7.783, 7.472], [-5.735, -1.094, 7.475], [-0.012, -6.648, 8.182], [-5.752, -3.319, 8.223], [0.002, -0.03, 8.235], [-1.954, -3.338, 8.247], [-3.882, -6.688, 8.245], [-1.897, -9.978, 8.343], [-0.085, -6.57, 10.513], [-5.733, -3.302, 10.576], [-2.028, -3.388, 10.606], [-3.966, -6.737, 10.598], [-7.671, -0.019, 10.599], [-1.915, -9.965, 10.76], [-0.043, -2.315, 11.303], [0.108, -8.754, 11.414], [-5.815, -5.503, 11.422], [-2.104, -5.61, 11.444], [-3.869, -2.217, 11.559], [-3.905, -8.912, 11.585], [-1.887, -1.048, 13.136], [-0.336, -6.145, 13.294], [1.56, -8.338, 13.504], [0.43, -2.903, 13.608], [-5.38, -5.586, 13.906], [-6.369, -0.479, 14.061], [-3.331, -7.799, 14.176], [-4.394, -2.802, 14.312], [-0.732, -8.63, 14.782], [-1.69, -3.592, 14.788], [-3.341, -5.213, 15.123], [-4.312, -0.282, 15.221], [0.459, -4.557, 15.331], [1.4, -9.657, 15.441], [-1.26, -6.254, 15.915], [-2.235, -1.306, 15.944], [-6.232, -7.058, 16.263], [-7.221, -2.062, 16.407], [-5.078, -4.282, 16.631], [-4.113, -9.271, 16.614], [-4.471, -1.725, 17.211], [-3.509, -6.704, 17.134], [-1.39, -8.97, 17.537], [-2.34, -3.95, 17.483], [0.386, -4.75, 17.847], [1.348, -9.732, 17.886], [-1.338, -6.426, 18.345], [-2.288, -1.436, 18.388], [-6.13, -0.693, 18.663], [-5.167, -5.69, 18.621], [-0.139, -2.414, 19.12], [0.825, -7.4, 19.056], [-4.146, -8.169, 19.524], [-5.119, -3.182, 19.572], [-3.003, -5.412, 19.812], [-3.965, -0.44, 19.849], [-2.37, -2.851, 20.39], [-1.402, -7.831, 20.354], [-1.209, -0.101, 20.64], [-0.249, -5.083, 20.611], [-5.229, -5.859, 21.068], [-6.185, -0.873, 21.129], [0.769, -7.569, 21.517], [-0.2, -2.574, 21.565], [-4.031, -1.842, 21.864], [-3.083, -6.818, 21.808], [-5.766, -3.532, 22.346], [-4.767, -8.523, 22.274], [-2.045, -9.3, 22.674], [-3.036, -4.318, 22.724], [-0.906, -6.53, 22.95], [-1.847, -1.584, 23.057], [-0.339, -3.972, 23.578], [0.732, -9.005, 23.52]]}, "structure_relaxed_in_r2scan": {"lattice_angstrom": [[-7.693, 0.0, 0.0], [1.923, -9.993, 0.0], [3.629, -4.683, 40.592]], "species": ["Sc", "Sc", "Ga", "Ga", "Ni", "Ni", "Ni", "Ni", "Ga", "Ga", "Sc", "Sc", "Ga", "Ga", "Ga", "Ga", "Sc", "Sc", "Si", "Sc", "Si", "Si", "Si", "Si", "Si", "Si", "Si", "Si", "Si", "Si", "Si", "Si", "Si", "Si", "Si", "Si", "Si", "Si", "Si", "Si", "Si", "Si", "Si", "Si", "Si", "Si", "Si", "Si", "Si", "Si", "Si", "Si", "Si", "Si", "Si", "Si", "Si", "Si", "Si", "Si", "Si", "Si", "Si", "Si", "Si", "Si", "Si", "Si", "Si", "Si", "Si", "Si", "Si", "Si", "Si", "Si", "Si", "Si", "Si", "Si", "Si", "Si", "Si", "Si", "Si", "Si", "Si", "Si", "Si", "Si", "Si", "Si", "Si", "Si", "Si", "Si", "Si", "Si", "Si", "Si", "Si", "Si", "Si", "Si", "Si", "Si", "Si", "Si", "Si", "Si", "Si", "Si", "Si", "Si", "Si", "Si", "Sc", "Sc", "Ga", "Ga", "Ga", "Ga", "Sc", "Sc", "Ga", "Si", "Ni", "Ni", "Ni", "Ni", "Ga", "Ga", "Sc", "Sc", "Ga", "Ga", "Ga", "Ga", "Sc", "Sc", "Ga", "Ga", "Ni", "Ni", "Ni", "Ni", "Ga", "Ga", "Sc", "Sc", "Ga", "Ga", "Ga", "Ga", "Sc", "Sc", "Ga", "Ga", "Ni", "Ni", "Ni", "Ni", "Ga", "Ga", "Sc", "Sc", "Ga", "Ga", "Ga", "Ga"], "cartesian_positions_angstrom": [[-1.776, -1.459, -16.752], [-0.814, -6.523, -16.63], [-6.76, -2.249, -16.317], [-5.77, -7.33, -16.308], [-0.725, -3.934, -15.858], [0.089, -8.906, -15.676], [-4.579, -3.315, -15.715], [-3.695, -8.29, -15.371], [-6.312, -4.933, -15.136], [-5.406, -9.953, -15.015], [-4.594, -0.898, -14.69], [-3.576, -5.768, -14.702], [-2.461, -3.009, -14.499], [-1.662, -8.061, -14.162], [-1.868, -0.508, -13.846], [-0.907, -5.138, -13.807], [1.021, -7.372, -13.731], [0.404, -2.446, -13.485], [-4.803, -3.62, -13.504], [-3.959, -8.875, -12.731], [-1.781, -7.817, -11.539], [-5.668, -1.221, -11.492], [-0.108, -4.517, -11.497], [-3.89, -4.433, -11.476], [-1.825, -1.041, -11.456], [-5.751, -7.761, -11.201], [-3.733, -6.658, -10.656], [-1.958, -3.297, -10.671], [-3.801, -0.034, -10.618], [-5.832, -3.404, -10.613], [-0.007, -6.655, -10.528], [-7.592, -0.035, -10.528], [-3.799, -6.649, -8.28], [-1.949, -3.3, -8.29], [-3.845, -0.002, -8.26], [-5.823, -3.329, -8.244], [-0.004, -6.664, -8.187], [-7.65, -0.0, -8.198], [-5.746, -5.554, -7.474], [-3.877, -2.222, -7.472], [0.009, -8.9, -7.46], [-3.816, -8.86, -7.456], [-1.919, -5.514, -7.458], [-0.03, -2.218, -7.446], [0.0, -2.221, -5.104], [0.0, -8.883, -5.104], [-3.846, -2.221, -5.104], [-3.846, -8.883, -5.104], [-5.77, -5.552, -5.104], [-1.923, -5.552, -5.104], [-5.77, -1.11, -4.318], [-5.77, -7.773, -4.318], [-1.923, -1.11, -4.318], [-1.923, -7.773, -4.318], [-3.846, -4.442, -4.318], [0.0, -4.442, -4.318], [-5.77, -1.11, -1.963], [-5.77, -7.773, -1.963], [-1.923, -1.11, -1.963], [-1.923, -7.773, -1.963], [-3.846, -4.442, -1.963], [0.0, -4.442, -1.963], [-3.846, 0.0, -1.178], [-3.846, -6.662, -1.178], [0.0, 0.0, -1.178], [0.0, -6.662, -1.178], [-1.923, -3.331, -1.178], [-5.77, -3.331, -1.178], [-3.846, 0.0, 1.178], [-3.846, -6.662, 1.178], [0.0, 0.0, 1.178], [0.0, -6.662, 1.178], [-1.923, -3.331, 1.178], [-5.77, -3.331, 1.178], [0.0, -8.883, 1.963], [-1.923, -5.552, 1.963], [-3.846, -8.883, 1.963], [-5.77, -5.552, 1.963], [0.0, -2.221, 1.963], [-3.846, -2.221, 1.963], [0.0, -8.883, 4.318], [-1.923, -5.552, 4.318], [-3.846, -8.883, 4.318], [-5.77, -5.552, 4.318], [0.0, -2.221, 4.318], [-3.846, -2.221, 4.318], [-5.77, -7.773, 5.104], [0.0, -4.442, 5.104], [-1.923, -7.773, 5.104], [-3.846, -4.442, 5.104], [-5.77, -1.11, 5.104], [-1.923, -1.11, 5.104], [-5.778, -7.793, 7.45], [-3.856, -4.459, 7.448], [-0.007, -4.408, 7.458], [-1.933, -1.113, 7.471], [-1.942, -7.78, 7.47], [-5.728, -1.094, 7.47], [-0.008, -6.644, 8.176], [-5.754, -3.317, 8.227], [0.012, -0.028, 8.229], [-1.956, -3.335, 8.245], [-3.877, -6.677, 8.24], [-1.893, -9.975, 8.342], [-0.082, -6.57, 10.501], [-5.747, -3.31, 10.581], [-2.026, -3.373, 10.596], [-3.954, -6.725, 10.585], [-7.668, 0.002, 10.581], [-1.914, -9.946, 10.755], [-0.051, -2.288, 11.305], [0.105, -8.751, 11.419], [-5.808, -5.513, 11.422], [-2.101, -5.589, 11.441], [-3.88, -2.212, 11.55], [-3.904, -8.891, 11.574], [-1.944, -1.029, 13.191], [-0.311, -6.22, 13.275], [1.568, -8.355, 13.517], [0.397, -2.897, 13.623], [-5.389, -5.578, 13.913], [-6.356, -0.511, 14.098], [-3.337, -7.815, 14.2], [-4.41, -2.808, 14.322], [-0.741, -8.615, 14.774], [-1.723, -3.593, 14.79], [-3.361, -5.216, 15.141], [-4.294, -0.282, 15.216], [0.442, -4.57, 15.311], [1.4, -9.687, 15.431], [-1.281, -6.255, 15.902], [-2.242, -1.35, 15.967], [-6.245, -7.058, 16.267], [-7.228, -2.08, 16.417], [-5.093, -4.279, 16.649], [-4.111, -9.278, 16.635], [-4.488, -1.726, 17.214], [-3.516, -6.707, 17.136], [-1.389, -8.968, 17.54], [-2.351, -3.956, 17.494], [0.375, -4.746, 17.846], [1.348, -9.728, 17.885], [-1.344, -6.423, 18.338], [-2.298, -1.428, 18.399], [-6.13, -0.704, 18.675], [-5.166, -5.695, 18.627], [-0.136, -2.425, 19.128], [0.828, -7.399, 19.065], [-4.145, -8.169, 19.533], [-5.107, -3.18, 19.592], [-2.99, -5.413, 19.84], [-3.964, -0.424, 19.872], [-2.363, -2.856, 20.389], [-1.404, -7.824, 20.341], [-1.198, -0.1, 20.641], [-0.237, -5.08, 20.624], [-5.222, -5.855, 21.088], [-6.173, -0.863, 21.146], [0.771, -7.564, 21.529], [-0.182, -2.569, 21.571], [-4.018, -1.852, 21.873], [-3.071, -6.831, 21.829], [-5.758, -3.525, 22.372], [-4.764, -8.517, 22.292], [-2.028, -9.289, 22.666], [-3.01, -4.316, 22.738], [-0.885, -6.515, 22.974], [-1.822, -1.588, 23.063], [-0.316, -3.964, 23.605], [0.734, -9.006, 23.508]]}}], "notes_on_the_results": {"notes": ["in 1 of its 2 cells the two crystals have mixed, so the interface isn't abrupt: the barrier there is that of the mixed layer found, and not of the contact's own crystal and face, and the interface energy includes the heat of that reaction, as far as this thin cell and short search let it go", "the search could add or remove atoms at the chemical potentials given, as if from a reservoir, and the interface energy includes what that gained; had the two crystals been their only source, with pure elements left over, the same cells would give 1.52 J/m², or less if those elements reacted in turn"]}, "run_times": ["structure search with the learned potential PET-MAD, 4 runs (117 to 170 atoms): 513 to 639 s each on 16 vCPUs (AMD EPYC, Intel Xeon).", "r²SCAN relaxation in our DFT code, 2 runs (117 to 170 atoms): 121 to 247 s each on 16 vCPUs (AMD EPYC, Intel Xeon).", "r²SCAN single point in our DFT code (117 atoms): 308 s on 16 vCPUs (AMD EPYC).", "r²SCAN single point in our DFT code (170 atoms): 200 s on 16 vCPUs (AMD EPYC)."]}